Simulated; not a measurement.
{"formula": "BaAu10Sb", "space_group": "Pmmm", "property": "orbital make-up of the electronic states", "method": {"name": "r²SCAN, with Löwdin's projections of the states", "program": "our DFT code", "known_error": "In our tests on 61 crystals, our DFT code and VASP agreed within 0.05 eV on a centre and 1 point on a share nine times in ten, but another choice of orbitals often changes a share by 10 to 60% of itself, and typically moves a centre by 0.1 eV, or by 0.3 for an early metal's d and 0.7 for a metal's p."}, "notes": ["Our DFT code projects the states on free atoms' orbitals, made orthogonal by Löwdin's method, and our own script averages over energy, so counts and shares are approximate.", "A shell's centre is the mean energy of the middle 80% of its filled states, over all its element's atoms, and its marks are the means around their 10% and 90% points. Its count includes its share of the bonds, so a formally empty shell has one too.", "Energies are from the Fermi level, and states are counted down to −12 eV, or −17 for Ba 5p, Sb 5s and Sb 5p. A shell may have gaps between its marks, so its centre is a mean and needn't be a level. Weight in a distant band can pull a mark far out, and the centre too.", "Densities of states are of both spins, and are converged to about 5%, except beside narrow peaks and in dips. Those at the Fermi level are averaged over about 0.1 eV, so beside a steep edge they take in its tail.", "The rest of the states lies in shells that aren't named, such as most elements' outer s, or in no orbital, as between the atoms. Most metals' empty p shells aren't projected on, so their neighbours' counts and shares take in part of that weight.", "The empty d shell of Ba is projected on for the shares, and not for the counts.", "The d shell of Ba is wide enough to take in part of the neighbours' states, so its weight at the Fermi level can be too high.", "These states are calculated without spin–orbit coupling, which would split Au 5d, Ba 5p and Sb 5p."], "structure": {"cell": {"a": 4.63, "b": 5.664, "c": 9.775}, "sites": [["Ba", "1a", 0, 0, 0], ["Au", "1d", 0.5, 0, 0.5], ["Au", "1f", 0.5, 0.5, 0], ["Au", "2q", 0, 0, 0.3446], ["Au", "2r", 0, 0.5, 0.1925], ["Au", "4v", 0.5, 0.2457, 0.247], ["Sb", "1g", 0, 0.5, 0.5]], "relaxed_in": "r²SCAN", "starting_structure": "a calculated one from the Alexandria database"}, "values": {"filled_shells": {"Ba 5p": {"electrons_per_atom": 6.0, "centre_eV": -13.66, "lower_mark_eV": -13.7, "upper_mark_eV": -13.2}, "Au 5d": {"electrons_per_atom": 9.8, "centre_eV": -4.28, "lower_mark_eV": -6.1, "upper_mark_eV": -2.5}, "Sb 5s": {"electrons_per_atom": 2.0, "centre_eV": -8.86, "lower_mark_eV": -10.1, "upper_mark_eV": -3.4}, "Sb 5p": {"electrons_per_atom": 3.4, "centre_eV": -2.47, "lower_mark_eV": -6.1, "upper_mark_eV": -0.2}}, "states_at_the_fermi_level_per_eV_per_atom": 0.34, "mean_states_per_eV_per_atom_in_ranges_from_the_fermi_level": {"−1.5 to 0 eV": 0.35, "−0.3 to 0 eV": 0.38, "0 to 0.3 eV": 0.3, "0 to 1.5 eV": 0.32}, "shares_at_the_fermi_level_percent": {"Sb 5p": 33, "Au 5d": 21, "Ba 5d": 8, "the rest": 38}, "states_at_the_fermi_level_per_eV_per_atom_of_its_element": {"Ba 5d": 0.33, "Au 5d": 0.084, "Sb 5s": 0.02, "Sb 5p": 1.38}}, "ground_state": {"method": "r²SCAN", "program": "our DFT code", "energy_above_hull_meV_per_atom": 82, "magnetic_order": "none"}, "notes_on_the_results": {"notes": ["Within 1.5 eV of the Fermi level the density of states, per eV and atom and averaged over about 0.1 eV, is highest (0.41) at −0.55 eV. Within 1.5 eV of the Fermi level it is lowest (0.22) at the lower end of that range."]}, "run_times": {"this_property": ["Our DFT code, r²SCAN single point with density of states, 2 runs (12 atoms, 224 k-points, 1,176-point k-mesh for the density of states): 51 to 54 s each on 16 vCPUs (Intel Xeon).", "Of these, the runs added for the analysis of the shells (methods run: r²SCAN) used 14 vCPU-minutes.", "Of these, the runs added for the analysis of the Fermi level (methods run: r²SCAN) used 14 vCPU-minutes.", "A calculation may also rest on runs that weren't added for it."]}}